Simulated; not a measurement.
{"formula": "As2O5", "space_group": "P4_12_12", "property": "surface energy and band edges", "of": {"face": "(1 0 0)", "termination": "O, with O at 0.27 Å and As at 0.63 Å beneath it as cut"}, "method": {"name": "r²SCAN on a slab, with HSE06 for the band edges that are marked so", "program": "dft", "known_error": "In our tests on ten faces, ionisation energies were on average 0.4 eV off in HSE06 and 0.8 in r²SCAN, and up to 1.1 and 1.7 too low (MgO), and seven faces' affinities 0.3 and 0.4 eV off on average, and up to 0.9 and 1.2; the surface energy is untested."}, "notes": ["The band edges are the crystal's own, and leave out the face's states in the gap.", "The cut breaks 10.0 As–O (1.79 to 1.83 Å) bonds per nm², for the two new faces together.", "The slab is bare and stoichiometric. A learned potential (PET-OMat) chose its cut and starting positions, from which r²SCAN relaxed it, with its middle held. A reconstruction may have been missed.", "The remaining notes are on the crystal's structure and ground state.", "A measured crystal that otherwise matches it is reported with a distortion to a lower symmetry, which the calculated one lacks.", "The gap in r²SCAN is typically 20 to 30% too narrow, by our tests."], "caution": "Some of these results are doubtful; see the notes after them.", "values": {"surface_energy_J_per_m2": 0.73, "ionisation_energy_eV": 9.88, "electron_affinity_eV": 7.44, "ionisation_energy_hse06_eV": 10.92, "electron_affinity_hse06_eV": 7.23, "gap_at_face_eV": 1.98, "filled_surface_states_above_valence_top_eV": 0.46, "tensile_surface_stress_averaged_over_directions_N_per_m": -1.0, "outer_atoms_move_out_from_slab_middle_A": {"O": 0.0}}, "structure": {"cell": {"a": 8.609, "c": 4.634}, "sites": [["As", "4a", 0.0978, 0.0978, 0], ["As", "4a", 0.7159, 0.7159, 0], ["O", "4a", 0.4444, 0.4444, 0], ["O", "8b", 0.0244, 0.7552, 0.6742], ["O", "8b", 0.1554, 0.264, 0.7692]], "relaxed_in": "r²SCAN", "starting_structure": "a measured one from the Crystallography Open Database", "slab": {"atoms": 84, "thickness_A": 25.8, "surface_cell": {"a": 4.63, "b": 8.61, "gamma": 90.0}}}, "ground_state": {"method": "r²SCAN", "program": "dft", "energy_above_hull_meV_per_atom": 0, "magnetic_order": "none"}, "notes_on_the_results": {"notes": ["Relaxing moves O atoms by up to 1.4 Å, so the values are of a face that has rearranged, and may no longer end as it was cut.", "The surface stress isn't converged with thickness: a thinner slab gives -0.3 N/m.", "Another cut of this face gives 0.81 J/m²."]}, "run_times": {"this_property": ["The learned potential PET-OMat, first guess at the structure, which DFT may not use (28 atoms): 11 s on 4 vCPUs (AMD EPYC).", "The learned potential PET-OMat, screening and relaxations of candidate slabs, 4 runs: from 2.7 min (at most 128 atoms, 1 face) to 12 min (at most 128 atoms, 9 faces) on 16 vCPUs (AMD EPYC), summing to 31 min.", "r²SCAN relaxation in a fixed cell, 10 runs (cell with vacuum): from 25 s (56 atoms, 8 k-points, 6 steps) to 6.5 min (140 atoms, 20 k-points, 8 steps) on 16 vCPUs (AMD EPYC), summing to 25 min.", "r²SCAN single point, 12 runs: from 23 s (56 atoms, 15 k-points, cell with vacuum) to 6.8 min (168 atoms, 30 k-points, cell with vacuum) on 16 vCPUs (AMD EPYC), summing to 27 min.", "r²SCAN single point, 3 runs: from 18 s (28 atoms, 45 k-points) to 51 s (56 atoms, 6 k-points, cell with vacuum) on 4 vCPUs (AMD EPYC), summing to 1.9 min.", "r²SCAN single point with band energies, 3 runs (cell with vacuum): from 1.7 min (84 atoms, 15 k-points, bands at 22 k-points) to 7.2 min (140 atoms, 42 k-points, bands at 14 k-points) on 16 vCPUs (AMD EPYC), summing to 11 min.", "r²SCAN single point with band energies (28 atoms, 45 k-points, bands at 1 k-point): 19 s on 4 vCPUs (AMD EPYC).", "HSE06 single point (28 atoms, 45 k-points): 35 s on 16 vCPUs (AMD EPYC).", "HSE06 single point, 4 runs (cell with vacuum): from 77 s (56 atoms, 6 k-points) to 13 min (112 atoms, 6 k-points) on 16 vCPUs (AMD EPYC), summing to 27 min.", "Together these used 33 vCPU-hours.", "These runs were for 4 cuts of its faces together."]}}